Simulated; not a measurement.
{"formula": "La2FeAlO6", "space_group": "R-3", "property": "surface energy and band edges", "of": {"face": "(1 0 -1 4)", "termination": "2 O, with La2FeAlO2 at 1.21 Å beneath it as cut"}, "method": {"name": "r²SCAN+U (U = 2.5 eV on Fe) on a slab, with HSE06 for the band edges that are marked so", "program": "dft", "known_error": "Magnets with a gap are untested, and on ten faces of other crystals ionisation energies were on average 0.8 eV too low in r²SCAN and 0.4 eV off in HSE06, and up to 1.7 and 1.1 too low. No slab in those tests had a U."}, "notes": ["The slab was started in the crystal's magnetic order, and no other was tried at the face.", "The band edges are the crystal's own, and leave out the face's states in the gap.", "The moments are sizes, for each element's outermost atoms, however deep those lie. Each is within a sphere whose radius is about 0.4 of its atom's shortest bond, so a change in that bond at the face changes the value by that alone.", "The cut breaks 28.3 La–O (2.73 to 3.05 Å), 4.7 Al–O (1.91 Å) and 4.7 Fe–O (2.01 Å) bonds per nm², for the two new faces together.", "With a U, the d or f electrons at a face may have several states, and no other was sought.", "The slab is bare and stoichiometric. A learned potential (PET-OMat) chose its cut and starting positions, from which r²SCAN+U relaxed it, with its middle held. A reconstruction may have been missed.", "The remaining notes are on the crystal's structure and ground state.", "In our tests on oxides, the gap in r²SCAN with a U missed measured ones by 0.5 eV on average, and was about as often too wide as too narrow.", "r²SCAN+U can choose the wrong magnetic order, or give one to a crystal that really has none."], "values": {"surface_energy_J_per_m2": 1.3, "ionisation_energy_eV": 6.25, "electron_affinity_eV": 3.58, "ionisation_energy_hse06_eV": 6.96, "electron_affinity_hse06_eV": 3.24, "gap_at_face_eV": 2.48, "filled_surface_states_above_valence_top_eV": 0.19, "tensile_surface_stress_averaged_over_directions_N_per_m": 1.6, "outer_atoms_move_out_from_slab_middle_A": {"O": -0.24}, "moment_within_spheres_of_topmost_atoms_μB": {"Fe": 3.81}, "their_moment_within_spheres_in_the_crystal_μB": {"Fe": 4.0}}, "structure": {"cell": {"a": 5.491, "c": 13.294}, "sites": [["La", "6c", 0, 0, 0.2504], ["Fe", "3a", 0, 0, 0], ["Al", "3b", 0, 0, 0.5], ["O", "18f", 0.01, 0.4496, 0.2481]], "relaxed_in": "r²SCAN+U (U = 2.5 eV on Fe)", "starting_structure": "a calculated one, made by putting other elements into a structure from the Materials Project or the Crystallography Open Database and relaxing it with the learned potential PET-OMat", "slab": {"atoms": 60, "thickness_A": 16.3, "surface_cell": {"a": 5.49, "b": 7.74, "gamma": 90.0}}}, "ground_state": {"method": "r²SCAN+U", "program": "dft", "energy_above_hull_meV_per_atom": 21, "magnetic_order": "antiferromagnetic"}, "run_times": {"this_property": ["The learned potential PET-OMat, first guess at the structure, which DFT may not use (20 atoms): 8 s on 4 vCPUs (Intel Xeon).", "The learned potential PET-OMat, screening and relaxations of candidate slabs, 4 runs: from 1.9 min (at most 96 atoms, 1 face) to 11 min (at most 200 atoms, 7 faces) on 16 vCPUs (AMD EPYC), summing to 19 min.", "r²SCAN+U relaxation in a fixed cell, 6 runs (spin-polarised, cell with vacuum): from 43 s (40 atoms, 9 k-points, 7 steps) to 5.3 min (100 atoms, 6 k-points, 8 steps) on 16 vCPUs, summing to 16 min.", "r²SCAN+U single point, 12 runs (spin-polarised): from 9 s (20 atoms, 60 k-points) to 4.2 min (100 atoms, 12 k-points, cell with vacuum) on 16 vCPUs, summing to 11 min.", "r²SCAN+U single point with band energies, 4 runs (spin-polarised): from 17 s (20 atoms, 32 k-points, bands at 1 k-point) to 5.0 min (100 atoms, 12 k-points, bands at 22 k-points, cell with vacuum) on 16 vCPUs, summing to 11 min.", "HSE06 single point with band energies (20 atoms, 32 k-points, bands at 1 k-point, spin-polarised): 51 s on 16 vCPUs (AMD EPYC).", "HSE06 single point, 3 runs (6 k-points, spin-polarised, cell with vacuum): from 66 s (40 atoms) to 7.5 min (60 atoms) on 16 vCPUs, summing to 11 min.", "Together these used 18 vCPU-hours.", "These runs were for 3 cuts of its faces together."]}}